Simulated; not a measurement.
{"formula": "SnO2", "space_group": "P4_2/mnm", "property": "sound speeds, the Debye temperature, and rough estimates of the thermal conductivity", "method": {"name": "Christoffel's equation for sound, starting from the crystal as relaxed in r²SCAN+D4", "program": "dft", "run_in": "r²SCAN+D4", "by_quantity": ["Debye temperature, longitudinal speed of sound, transverse speed of sound: r²SCAN+D4, from the elastic constants"], "in_general": "The elastic constants, from strained cells in the ground state's own method, give the speeds and the Debye temperature. Cahill's model gives the conductivity of a glass, and Slack's formula a rough one for the crystal, with no scattering calculated and the anharmonicity guessed from Poisson's ratio. In our test on 51 measured crystals, with r²SCAN's elastic constants, Slack's was typically off by a factor of 2.6, either way. The ground state's own program gives the stresses. Our own scripts fit the elastic constants to them, and apply the published formulas."}, "values": {"longitudinal_sound_speed_of_a_polycrystal_in_km/s": 7.03, "shear_sound_speed_of_a_polycrystal_in_km/s": 3.78, "Debye_mean_of_the_sound_speeds_in_km/s": 4.11, "highest_sound_speed_in_any_direction_in_km/s": 7.99, "lowest_sound_speed_in_any_direction_in_km/s": 2.38, "acoustic_impedance_of_a_polycrystal_in_MRayl": 48.8, "Debye_temperature_from_the_elastic_constants_in_K": 535, "least_lattice_thermal_conductivity_at_300_K_by_Cahill's_model_in_W/(m_K)": 1.25, "lattice_thermal_conductivity_at_300_K_by_Slack's_formula_in_W/(m_K)": 17.9}, "structure": {"cell": {"a": 4.748, "c": 3.197}, "sites": [["Sn", "2a", 0, 0, 0], ["O", "4f", 0.3058, 0.3058, 0]], "relaxed_in": "r²SCAN+D4", "starting_structure": "a measured one from the Crystallography Open Database"}, "notes_on_the_results": {"notes": ["Sound, from the elastic constants by the DFT code's r²SCAN+D4: in a polycrystal 7.03 km/s lengthwise and 3.78 in shear, from a bulk modulus of 211 GPa, a shear modulus of 99.1 GPa and a density of 6.94 g/cm³. Its acoustic impedance is 48.8 MRayl.", "The three waves' speeds in km/s are 6.10, 5.48 and 3.81 along a; 7.99, 3.81 and 3.81 along c. Over all directions they range from 2.38 to 7.99.", "Debye temperature: 535 K, from a mean speed of 4.11 km/s, which is over the single crystal's directions and weights the slowest waves most.", "Cahill's model gives 1.25 W/(m K) at 300 K for the conductivity that its lattice would have as a glass, which is roughly the least that it could have.", "Slack's formula gives 18 W/(m K) at 300 K, for 6 atoms in the primitive cell and a Grüneisen parameter of 1.76, which is only guessed from Poisson's ratio, 0.30. No scattering of phonons was calculated.", "A scan of these strained cells with the program dftd4 found no sharp step in D4."]}, "run_times": {"this_calculation": ["r²SCAN+D4 relaxation in a fixed cell for the elastic constants, 5 runs (6 atoms, 250 k-points): from 3 s (1 step) to 18 s (4 steps) on 4 vCPUs, summing to 60 s.", "dftd4, D4 dispersion coefficients under strain (6 atoms): 1 s on 4 vCPUs (AMD EPYC).", "Together these used 4.1 vCPU-minutes."]}}